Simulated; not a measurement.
{"formula": "RbNb4Br11", "space_group": "Pmma", "property": "surface energy and band edges", "of": {"face": "(0 0 1)", "termination": "half a plane of Rb, with Br at 0.57 Å beneath it as cut"}, "method": {"name": "r²SCAN+rVV10 on a slab, with HSE06 for the band edges that are marked so", "program": "dft", "known_error": "In our tests on ten faces, ionisation energies were on average 0.4 eV off in HSE06 and 0.8 in r²SCAN, and up to 1.1 and 1.7 too low (MgO), and seven faces' affinities 0.3 and 0.4 eV off on average, and up to 0.9 and 1.2; the surface energy is untested."}, "notes": ["The cut leaves half of one plane on each side, and a face that ends in a whole plane can have very different values.", "The cut breaks 6.5 Rb–Br (3.74 to 3.84 Å) bonds per nm², for the two new faces together.", "The slab is bare and stoichiometric. A learned potential (PET-OMat) chose its cut and starting positions, from which r²SCAN+rVV10 relaxed it, with its middle held. A reconstruction may have been missed."], "caution": "The crystal's structure or ground state is in some doubt; see the notes after the results.", "structure": {"cell": {"a": 16.929, "b": 7.262, "c": 6.933}, "sites": [["Rb", "2e", 0.25, 0, 0.499], ["Nb", "4g", 0, 0.2925, 0], ["Nb", "4j", 0.1392, 0.5, 0.1193], ["Br", "2f", 0.25, 0.5, 0.4174], ["Br", "4i", 0.0848, 0, 0.8563], ["Br", "4j", 0.0862, 0.5, 0.7732], ["Br", "4k", 0.25, 0.2616, 0.9802], ["Br", "8l", 0.0796, 0.2431, 0.3237]], "relaxed_in": "r²SCAN+rVV10", "starting_structure": "a calculated one from the Materials Project", "slab": {"atoms": 96, "thickness_A": 20.8, "surface_cell": {"a": 7.26, "b": 16.93, "gamma": 90.0}}}, "values": {"surface_energy_J_per_m2": 0.15, "ionisation_energy_eV": 4.37, "electron_affinity_eV": 3.89, "ionisation_energy_hse06_eV": 4.71, "electron_affinity_hse06_eV": 3.61, "gap_at_face_eV": 0.48, "tensile_surface_stress_averaged_over_directions_N_per_m": 0.0, "outer_atoms_move_out_from_slab_middle_A": {"Rb": -0.8}}, "ground_state": {"method": "r²SCAN+rVV10", "program": "dft", "energy_above_hull_meV_per_atom": 3, "magnetic_order": "none"}, "notes_on_the_results": {"notes": ["The remaining notes are on the crystal's structure and ground state.", "In r²SCAN+rVV10, a gap as narrow as this crystal's is often half the real one, or less."]}, "run_times": {"this_property": ["The learned potential PET-OMat, first guess at the structure, which DFT may not use (32 atoms): 7 s on 4 vCPUs (Intel Xeon).", "The learned potential PET-OMat, screening and relaxations of candidate slabs, 4 runs: from 7 s (at most 128 atoms) to 7.5 min (at most 128 atoms, 13 faces) on 16 vCPUs, summing to 17 min.", "r²SCAN+rVV10 relaxation in a fixed cell, 4 runs (cell with vacuum): from 54 s (96 atoms, 8 k-points, 5 steps) to 2.7 min (192 atoms, 2 k-points, 6 steps) on 16 vCPUs, summing to 6.4 min.", "r²SCAN+rVV10 relaxation in a fixed cell (288 atoms, 2 k-points, cell with vacuum, 7 steps): 7.9 min on 32 vCPUs (Intel Xeon).", "r²SCAN+rVV10 single point, 12 runs: from 20 s (64 atoms, 3 k-points, cell with vacuum) to 6.2 min (96 atoms, 24 k-points, cell with vacuum) on 16 vCPUs, summing to 20 min.", "r²SCAN+rVV10 single point (288 atoms, 4 k-points, cell with vacuum): 3.6 min on 32 vCPUs (AMD EPYC).", "r²SCAN+rVV10 single point with band energies, 3 runs: from 10 s (32 atoms, 24 k-points, bands at 1 k-point) to 2.0 min (96 atoms, 8 k-points, bands at 14 k-points, cell with vacuum) on 16 vCPUs, summing to 2.5 min.", "r²SCAN+rVV10 single point with band energies (288 atoms, 4 k-points, bands at 9 k-points, cell with vacuum): 14 min on 32 vCPUs (AMD EPYC).", "HSE06 single point with band energies (32 atoms, 12 k-points, bands at 2 k-points): 25 s on 32 vCPUs (AMD EPYC).", "HSE06 single point (64 atoms, 3 k-points, cell with vacuum): 2.7 min on 16 vCPUs (Intel Xeon).", "Together these used 27 vCPU-hours.", "These runs were for 4 cuts of its faces together."]}}